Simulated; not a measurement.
{"formula": "NiRuF6", "space_group": "R-3", "property": "lattice thermal conductivity", "of": {"temperature_K": 300}, "method": {"name": "the phonons' Boltzmann equation with three-phonon, four-phonon and isotope scattering but none by spins, and wave-like tunnelling between branches, on forces from r²SCAN+U", "program": "The DFT code, phono3py 4.13 and FourPhonon 1.3, with our own scripts for the force constants", "known_error": "Our test against measurement left out runs that failed such a check."}, "notes": ["The crystal is taken as perfectly ordered, and any mixing of its elements on one kind of site, as in a solid solution, would usually lower the conductivity, and greatly if their masses differ widely.", "Wavevectors q are in the reciprocal axes of the conventional cell.", "The remaining notes are on the crystal's structure and ground state.", "r²SCAN+U can choose the wrong magnetic order, or give one to a crystal that really has none."], "caution": "Some of these results are doubtful; see the notes after them.", "values": {"conductivity_W_per_m_K": null}, "structure": {"cell": {"a": 4.946, "c": 13.698}, "sites": [["Ni", "3a", 0, 0, 0], ["Ru", "3b", 0, 0, 0.5], ["F", "18f", 0.009, 0.3608, 0.2492]], "relaxed_in": "r²SCAN+U (U = 2.4 eV on Ni)", "starting_structure": "a calculated one, made by putting other elements into a structure from the Materials Project or the Crystallography Open Database and relaxing it with the learned potential PET-OMat"}, "ground_state": {"method": "r²SCAN+U", "program": "dft", "energy_above_hull_meV_per_atom": 0, "magnetic_order": "antiferromagnetic"}, "notes_on_the_results": {"notes": ["The conductivity isn't settled, since the fitted force constants miss the cubic forces by 31.4%, where the limit is 25%. That is a failure of the fit, which in a magnet or a metal can come of the electrons changing their state as the atoms move.", "The solution itself came to 7.17 W/(m K), as a mean over directions. That and the figures below may be far off, and count as no values. The force constants were fitted to the forces in 84 randomly displaced supercells, with Born charges found by perturbation theory with PBEsol+U, on the crystal as relaxed in that, with a U of 6.2 eV on Ni and 3.5 eV on Ru.", "By direction, the solution came to 6.19 W/(m K) in the plane of a and b, and 9.12 along c.", "The forces are those of the antiferromagnetic state that was calculated, at 0 K. Its spins then have less symmetry than the crystal, so the fit averages the force constants over their domains, and misses the harmonic forces by 3.0%. Heat that the spins carry is left out, and so is their scattering of phonons. That scattering would lower the lattice's part, above all where the spins are disordered. In our test at 300 K, MnF₂, MnO and MnTe, and NiO and Fe₂O₃ with a U, came out at 0.7 to 1.4 times their measured conductivities, but Cr₂O₃ at 3.4 times.", "The heat capacity is 2.83 MJ/(m³ K). In displacements as large as classical thermal motion's, the cubic forces are 19% of the harmonic ones. The strongest bonds set that figure, which says little of a loosely held atom. Over all the modes, most of which carry little heat, the phonons' widths are on average 2.9% of their frequencies. Four-phonon collisions make 8% of the scattering of those that carry the heat.", "Half of the heat is carried by phonons below 70 cm⁻¹, and nine tenths below 183, in a spectrum that reaches 675. Half is carried by free paths of over 19 nm, in modes that hold 2.6% of the heat capacity. Half is carried by phonons that are faster than 3.0 km/s, and half by those that live longer than 6.1 ps. These medians follow whichever modes still carry the heat, so more scattering can raise them.", "By frequency, in steps of 50 cm⁻¹ from zero, the shares of the heat are 31, 44, 10, 5, 1, 2 and 2%, with 3% above 350. By branch, counted from the lowest at each wavevector, the first 6 carry 34, 31, 19, 1, 1 and 3%, and the other 18 together 11%.", "These are the 8 modes with the largest shares of the heat on this mesh of 1,089 wavevectors, each with its number of equivalent wavevectors, its frequency, speed and lifetime, and their joint share: branch 2 at q = (1/11, 0, 0), ×6, 19 cm⁻¹, 3.9 km/s, 52 ps, 4.5%; branch 1 at q = (1/11, 0, 0), ×6, 18 cm⁻¹, 4.1 km/s, 29 ps, 2.8%; branch 3 at q = (1/11, 0, 0), ×6, 30 cm⁻¹, 4.9 km/s, 19 ps, 2.7%; branch 2 at q = (0, 1/11, 1/3), ×6, 26 cm⁻¹, 3.2 km/s, 31 ps, 1.8%; branch 3 at q = (0, 0, 1/3), ×2, 39 cm⁻¹, 4.7 km/s, 28 ps, 1.6%; branch 2 at q = (1/11, 1/11, 1/3), ×6, 37 cm⁻¹, 3.7 km/s, 19 ps, 1.2%; branch 3 at q = (1/11, 0, 1/3), ×6, 49 cm⁻¹, 4.6 km/s, 10.0 ps, 1.2%; branch 1 at q = (0, 1/11, 1/3), ×6, 23 cm⁻¹, 2.5 km/s, 30 ps, 1.1%. The modes nearest Γ also stand for the longer waves that the mesh misses, so their shares, and those of the lowest frequencies, depend on the mesh.", "It would be 9% higher without four-phonon scattering, the same with one isotope of each element, and 1% lower by relaxation times, which treat every collision as resisting the flow. Tunnelling between modes gives 6% of it, or 0.40 W/(m K), which is left out of the shares of the heat above. Our own correction for the longest sound waves, which phono3py's mesh samples poorly, gives 8% of the conductivity. In grains of 100 nm, whose walls scatter every phonon, it is 5.63 W/(m K), or 79% as much. That includes 0.40 W/(m K) of tunnelling, which was calculated again with the walls' scattering added to the modes' widths. Of the heat in those grains, tunnelling aside, half is carried below 80 cm⁻¹ and nine tenths below 220, and the lowest three branches carry 79%. With tunnelling, the conductivity within such a grain is 4.89 W/(m K) along a, 4.89 along b and 7.12 along c. Tunnelling isn't calculated again for the mean values without four-phonon scattering and with one isotope of each element, but is held at 0.40 W/(m K).", "By the fitted force constants, the lowest optical mode at Γ is 141 cm⁻¹, with 100% of its kinetic energy on F; and the lowest mode of the waves that double the cell, at q = (0, 1/2, 1), is 77 cm⁻¹, with 42% of its kinetic energy on Ru, 34% on F and 25% on Ni. A mode can be low because its atoms are heavy, so these shares needn't show which atom is held most loosely.", "A separate calculation of its harmonic spectrum, by frozen waves, found no imaginary mode at its own wavevectors.", "The remaining notes are on the crystal's structure and ground state.", "In its magnetic order, a distortion strains the crystal by up to 0.8% and shifts atoms by up to 0.02 Å, which is averaged out in the structure that is given.", "The crystal has moments on Ru, which has no U, and in our tests on such compounds the gap in r²SCAN+U was typically a third of HSE06's.", "The ground state leaves out spin–orbit coupling, which is strong on Ru, and can change or remove the moments, and with them the order and any gap."]}, "run_times": {"this_property": ["Drawing of randomly displaced supercells: 2 s on 4 vCPUs (AMD EPYC).", "r²SCAN+U single point, 88 runs (spin-polarised): from 29 s (48 atoms, 12 k-points) to 3.9 min (80 atoms, 18 k-points) on 16 vCPUs (AMD EPYC), summing to 2.1 h.", "PBEsol+U single point, 4 runs (16 atoms, spin-polarised): from 10 s (24 k-points, light settings) to 18 s (60 k-points) on 4 vCPUs (AMD EPYC), summing to 53 s.", "PBEsol+U single point (16 atoms, 200 k-points, spin-polarised): 19 s on 16 vCPUs (AMD EPYC).", "PBEsol+U search for the lowest filling of the orbitals, 2 runs (16 atoms, 18 k-points, spin-polarised, light settings): 9 to 66 s each on 4 vCPUs (AMD EPYC).", "PBEsol+U relaxation (16 atoms, 60 k-points, spin-polarised, 7 steps): 20 s on 16 vCPUs (AMD EPYC).", "PBEsol+U single point with band energies, 3 runs (16 atoms, 200 k-points, spin-polarised): from 18 s (bands at 45 k-points) to 28 s (bands at 191 k-points) on 16 vCPUs (AMD EPYC), summing to 69 s.", "PBEsol+U DFPT permittivity and Born charges with their ground state (16 atoms, 72 k-points, further k-points of its own for the field's response, spin-polarised): 1.9 min on 16 vCPUs (AMD EPYC).", "phono3py and FourPhonon, phonon Boltzmann transport with three-phonon scattering and randomly sampled four-phonon processes, after a fit of force constants to given forces (8 atoms, 1,089 three-phonon q-points): 3.1 min on 16 vCPUs (AMD EPYC).", "Together these used 36 vCPU-hours."]}}